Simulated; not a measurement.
{"formula": "KSi2P3", "space_group": "C2/c", "property": "the band gap as a Kohn–Sham gap plus an explicit derivative discontinuity", "method": {"name": "the GLLB-SC potential, starting from the crystal as relaxed in r²SCAN", "program": "GPAW 26.7.0", "run_in": "GLLB-SC", "in_general": "Kuisma and colleagues' potential (2010) models exact exchange, and jumps when an electron is added. It runs self-consistently on the ground state's structure, in any antiferromagnetic order, without spin–orbit coupling. Against measured gaps (Tran and Blaha's list, 2017), at measured cells, ours err by 0.35 eV without bias for 29 common s–p semiconductors. They average 0.8 eV too high for 19 wide-gap insulators, and 0.9 too low for four copper(I) compounds. GPAW gives the levels and the discontinuity, and our own scripts find the band edges. Any check in JDFTx uses pseudopotentials from an atomic solver of our own, since it can't read GPAW's files."}, "structure": {"cell": {"a": 10.17, "b": 10.169, "c": 21.15, "beta": 96.91}, "sites": [["K", "8f", 0.0791, 0.1877, 0.0678], ["K", "8f", 0.1703, 0.4371, 0.432], ["Si", "4e", 0, 0.0605, 0.25], ["Si", "4e", 0, 0.5643, 0.25], ["Si", "8f", 0.0311, 0.1876, 0.874], ["Si", "8f", 0.2191, 0.4376, 0.6265], ["Si", "8f", 0.2481, 0.1876, 0.75], ["P", "8f", 0.0786, 0.3129, 0.5637], ["P", "8f", 0.1019, 0.4306, 0.185], ["P", "8f", 0.1155, 0.0554, 0.6838], ["P", "8f", 0.1345, 0.1942, 0.3151], ["P", "8f", 0.1487, 0.3197, 0.8162], ["P", "8f", 0.1719, 0.0624, 0.9364]], "relaxed_in": "r²SCAN", "starting_structure": "a measured one from the Crystallography Open Database"}, "values": {"band_gap_in_GLLB-SC_in_eV": 1.98, "excess_of_the_least_direct_gap_over_the_band_gap_in_GLLB-SC_in_eV": 0.07}, "notes_on_the_results": {"notes": ["Band gap in GLLB-SC, by GPAW, on the structure that r²SCAN gave: 1.98 eV, indirect, from a point near k = (0.33, 0.33, 0) to Γ. At their nearest, the two edges' k-points lie 0.29 Å⁻¹ apart. The least direct gap is 2.05 eV, at Γ. Here k is in the reciprocal axes of the conventional cell.", "The Kohn–Sham levels lie 1.36 eV apart, and the derivative discontinuity raises the empty ones by 0.62 eV.", "Band gap in r²SCAN itself, by our DFT code in the ground state: 1.23 eV, indirect, from a point near k = (0.27, 0.27, 0) to Γ."]}, "run_times": {"this_calculation": ["GPAW, GLLB-SC ground state and band-edge search (48 atoms, 15 k-points): 3.3 h on 16 vCPUs (Intel Xeon)."]}}